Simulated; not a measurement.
{"formula": "Mn2GeS4", "space_group": "Pnma", "property": "effective masses", "method": {"name": "r²SCAN without spin–orbit coupling or phonons, as the bare bands' conductivity masses, averaged over each edge's carriers at 300 K", "program": "The DFT code and BoltzTraP2 26.3.1", "known_error": "We have no test on magnets, whose masses depend strongly on the functional."}, "notes": ["A carrier's mass is the harmonic mean over directions.", "The distance to the next band is the least at one k-point, among the states within 0.1 eV of the edge.", "The moments are held in their order, which a real crystal may have lost at 300 K. Another order, even of nearly the same energy, can halve or double a heavy mass.", "Values are capped at 50 mₑ. A heavier mass is only rough, and the interpolation's noise can make it far too light.", "Coordinates of k are in the reciprocal axes of the conventional cell.", "The remaining notes are on the crystal's structure and ground state.", "r²SCAN can choose the wrong magnetic order, or give one to a crystal that really has none."], "caution": "Some of these results are doubtful; see the notes after them.", "structure": {"cell": {"a": 12.717, "b": 7.403, "c": 6.021}, "sites": [["Mn", "4a", 0, 0, 0], ["Mn", "4c", 0.2713, 0.25, -0.0067], ["Ge", "4c", 0.0895, 0.25, 0.4146], ["S", "4c", 0.0927, 0.25, 0.7789], ["S", "4c", 0.4298, 0.25, 0.2426], ["S", "8d", 0.1677, 0.0157, 0.2495]], "relaxed_in": "r²SCAN", "starting_structure": "a measured one from the Crystallography Open Database"}, "values": {"electron_mass_mₑ": 1.5, "electron_masses_by_direction_mₑ": {"along b": 0.9, "along c": 1.5, "along a": 4.5}, "electron_density_of_states_mass_mₑ": 2.5, "effective_density_of_conduction_states_at_300_K_per_cm3": 9.8e+19, "conduction_bottom_at": "near k = (0.11, 0, 0.42)", "distance_to_the_next_conduction_band_of_its_spin_eV": 0.1, "hole_mass_mₑ": 1.1, "hole_masses_by_direction_mₑ": {"along b": 0.46, "along c": 1.6, "along a": "over 50"}, "hole_density_of_states_mass_mₑ": 1.9, "effective_density_of_valence_states_at_300_K_per_cm3": 6.7e+19, "valence_top_at": "Γ", "distance_to_the_next_valence_band_of_its_spin_eV": 0.18}, "ground_state": {"method": "r²SCAN", "program": "dft", "energy_above_hull_meV_per_atom": 0, "magnetic_order": "antiferromagnetic"}, "notes_on_the_results": {"notes": ["Holes, whose edge lies at Γ: 0.46 mₑ along b, 1.63 along c and 550 along a, with a harmonic mean of 1.08. Their density-of-states mass, with all bands and valleys, is 1.93 mₑ. At the edge's own wavevector, the next band of its spin lies 0.35 eV lower. Among the states within 0.1 eV of the edge, that vertical distance falls to about 0.18 eV.", "The gap of these bands, 1.12 eV, is well under HSE06's, 2.16, so their edges may be other states than the real ones, or have other shapes.", "The remaining notes are on the crystal's structure and ground state.", "The crystal's relaxation moved far from the starting structure.", "An atom of Mn has a shortest bond of 2.51 Å, against 2.28 in the starting structure. So it may have ended in a higher spin state than the real crystal's, and then the structure, moments and gap aren't the real one's.", "Without a U, the gap in r²SCAN of a compound with moments on an open d shell can be several times too narrow."]}, "run_times": {"this_property": ["r²SCAN single point with band energies, 6 runs (28 atoms, 90 k-points, spin-polarised): from 23 s (bands at 1 k-point) to 2.1 min (bands at 320 k-points) on 16 vCPUs (AMD EPYC), summing to 8.3 min.", "BoltzTraP2, band interpolation and Boltzmann transport (28 atoms, 12 bands, 485 irreducible k-points): 7 s on 4 vCPUs (Intel Xeon).", "Together these used 2.2 vCPU-hours."]}}